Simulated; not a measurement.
{"step": "Mo(PhMe)2* → Mo(cyclo[C(CH2)CHCHCHCHCH])(PhMe)* + H*", "abbreviations": {"PhMe": "toluene, C7H8"}, "face": "Mo(110)", "about": "Part of a network of reactions for the thermal atomic layer deposition of Mo on itself. The slab was cut from the crystal at rev-vdW-DF2's lattice (a = 3.149 Å), and is 6.7 Å thick, with its lowest 50% of atoms held. In rev-vdW-DF2's tests of this slab with Cl, CO and an adatom, a finer k-mesh than the energies' moved an energy of adsorption by up to 0.03 eV (1.5%), a wider cell (where the site was the same) by 0.02 eV (0.8%), and more held layers by 0.02 eV (0.9%), where the percentages are of those energies' mean size. ", "method": "Plane-wave PAW DFT in our DFT code. rev-vdW-DF2 made the structures and vibrations, from starts that learned potentials proposed, and r²SCAN+rVV10, optB88-vdW and RPBE are single points on those structures. optB88-vdW is close kin to rev-vdW-DF2, so their agreement shows little, and RPBE has no dispersion, so it binds large fragments too weakly. A star marks what is adsorbed. Each fragment is alone in its cell on a clean face, where a film that grows is crowded and rough. Energies are electronic, with no zero-point energy unless they say so. The slab is Mo100, with its lowest 50 atoms held, in a cell of 1.75 nm² by 27.5 Å, with a dipole correction. Its k-mesh is 2×2 shifted for structures and 3×3 for energies, which are extrapolated from a Gaussian smearing of 0.2 eV. Each energy had a search for lower electronic states. rev-vdW-DF2's also tested for a magnet, and the other methods have spin only where it found one. Wavenumbers are with the slab held still, so by the reduced mass the stretch of a bond to one of its atoms is too low, by up to about half where that atom is much the lighter. Reactants and products are each at their lowest found, and apart, from runs that aren't among those timed here. For a metal complex that any cycle doses, a whole silane, H2, O2, O3 and N2O, that is only among the forms in which it lands from the gas. Free molecules and solids were relaxed in rev-vdW-DF2 too, in cells and meshes of their own, and each method has one cutoff for them and the slab. Atoms count as bonded within 1.22 times the sum of their covalent radii plus 0.1 Å, and hollows of different stacking aren't told apart.", "search": "The learned potential PET-MAD began 18 scans and 40 guesses with the bonds half made, and refined the lowest, which it also tried at 24 other places. Another learned potential climbed from 32 copies of the lowest tops. DFT tried 3 of the lowest paths, and a lower one may exist. Moves between sites and conformers are taken to be faster than the step. One calculator jumped between all these structures, which is the likely cause of any warning on its trajectory's energy.", "known_errors": ["Against 15 barriers of small molecules on Ru, Rh, Ir and NiAl, derived from measurements (three are those of functionals that match molecular beams, one of them RPBE), the mean absolute error was 0.41 eV (46% of the mean size) in rev-vdW-DF2, 0.50 (55%) in r²SCAN+rVV10, 0.35 (39%) in optB88-vdW and 0.16 (18%) in RPBE. On average rev-vdW-DF2 put the 7 from the gas 0.56 eV (77%) too low, the 5 splittings on the surface 0.29 eV (31%) too low and the 3 recombinations 0.28 eV (22%) too high. In rev-vdW-DF2, 29 differences between them of over 0.2 eV (0.87 on average) were 58% off, and 86% had the right sign. So rev-vdW-DF2 missed our pass mark (0.2 eV and 25%, with differences under 50% off and 85% right in sign). RPBE met it. Trends between faces are barely tested. No measured case had a halogen, a precursor or a large ligand, or was on Mo or a silicide.", "In all 26 whole reactions that were checked against tabulated enthalpies (of metal halides, carbonyls and RuO₄), all four methods put the way from the gaseous precursor to the film too far uphill, by a mean 1.6 to 1.9 eV a molecule (47% to 57% of the mean size). Their spread doesn't show this error, and how it's shared among the steps is unknown.", "A random 162 steps were searched again on PET-MAD alone, about three times as hard and from another seed. In rev-vdW-DF2 its top was over 0.1 eV lower (about 14% of a typical barrier) in 24, and that much higher in 11. Only 10 of the lower ones were converged saddles that lead to the products, and those were at most 0.5 eV lower.", "As a test of the program alone, VASP made r²SCAN+rVV10 single points on the same structures for 1099 steps of smaller fragments without spin. Its barriers differed from our DFT code's by a mean 0.004 eV (0.6% of their mean size), and by at most 0.03."], "outcome": "The top is a saddle that was converged on DFT's forces, with a negative curvature along its mode. DFT relaxations from its two sides gave the structures before and after it. Those could stop at 0.05 eV/Å, so either may be a shelf and no true minimum.", "top_above_the_reactants_eV": {"rev-vdW-DF2": 0.41, "r²SCAN+rVV10": 0.43, "optB88-vdW": 0.47, "RPBE": 0.47, "range": "0.06 eV, 13% of their mean size (0.06 eV without RPBE)"}, "top_above_the_free_molecule_eV": {"rev-vdW-DF2": -1.65, "r²SCAN+rVV10": -1.91, "optB88-vdW": -1.47, "RPBE": 0.51, "range": "2.42 eV, 175% of their mean size (0.44 eV without RPBE)", "signs": "differ, but only by RPBE's"}, "reaction_energy_eV": {"rev-vdW-DF2": -3.57, "r²SCAN+rVV10": -3.96, "optB88-vdW": -3.22, "RPBE": -2.07, "range": "1.89 eV, 59% of their mean size (0.74 eV without RPBE)", "signs": "agree"}, "rates": {"about": "By transition-state theory, at kT/h over the highest in free energy of the top and the two sides, with no tunnelling, diffusion or count of equivalent paths. Where two fragments meet, a constant is per site, and is to be multiplied by both coverages. The adsorbate's atoms vibrate harmonically on a rigid slab, with imaginary modes and those under 50 cm⁻¹ raised to that, which understates the entropy of what is loosely bound.", "°C": [200, 300, 400], "forward": {"rev-vdW-DF2_zero_point_change_to_the_top_eV": -0.13, "rev-vdW-DF2_prefactor_over_the_top_at_300_°C_per_s": "6.0e+12", "log10_rate_constant_per_s": {"rev-vdW-DF2": [9.7, 10.3, 10.8], "r²SCAN+rVV10": [9.6, 10.2, 10.6], "optB88-vdW": [9.1, 9.8, 10.3], "RPBE": [9.1, 9.8, 10.3], "range": [0.6, 0.5, 0.5], "range_without_RPBE": [0.6, 0.5, 0.5]}}, "backward": {"rev-vdW-DF2_zero_point_change_to_the_top_eV": 0.14, "rev-vdW-DF2_prefactor_over_the_top_at_300_°C_per_s": "1.2e+15", "log10_rate_constant_per_s": {"rev-vdW-DF2": [-28.9, -21.1, -15.6], "r²SCAN+rVV10": [-33.2, -24.7, -18.7], "optB88-vdW": [-25.8, -18.6, -13.5], "RPBE": [-13.6, -8.5, -4.9], "range": [19.6, 16.2, 13.8], "range_without_RPBE": [7.4, 6.1, 5.2]}}, "from_the_gas": {"about": "Of an ideal gas that is trapped at every collision, and then either leaves or takes this step, on 15 sites a nm².", "collisions_per_site_and_s_at_10_Pa": [4800.0, 4400.0, 4000.0], "log10_chance_per_collision": {"rev-vdW-DF2": [0.0, 0.0, 0.0], "r²SCAN+rVV10": [0.0, 0.0, 0.0], "optB88-vdW": [0.0, 0.0, 0.0], "RPBE": [-8.2, -7.5, -6.9], "range": [8.2, 7.5, 6.9], "range_without_RPBE": [0.0, 0.0, 0.0]}}}, "in_rev-vdW-DF2": {"apart": {"Mo(PhMe)2*": "C to 1 Mo (×3); C to 3 Mo; C to 2 Mo", "Mo(cyclo[C(CH2)CHCHCHCHCH])(PhMe)*": "Mo to 4 Mo; C to 3 Mo; C to 1 Mo (×6); C to 2 Mo (×6)", "H*": "H to 3 Mo"}, "along_the_path": {"before": {"eV_against_the_top_on_the_structures_mesh": -0.17, "parting_C2–H5_Å": 1.15, "bonded": "H to 1 Mo; C to 1 Mo (×3); C to 2 Mo (×2)"}, "top": {"eV_against_the_top_on_the_structures_mesh": 0.0, "parting_C2–H5_Å": 1.46, "bonded": "C to 1 Mo (×5); H to 1 Mo; C to 2 Mo (×2)"}, "after": {"eV_against_the_top_on_the_structures_mesh": -0.57, "parting_C2–H5_Å": 2.37, "bonded": "C to 1 Mo (×5); H to 3 Mo; C to 2 Mo (×2)"}}, "at_the_top": {"bonds_to_the_slab_Å": {"C2–Mo(s)": [2.39], "H5–Mo(s)": [1.83], "C6–Mo(s)": [2.53], "C7–Mo(s)": [2.32], "C9–Mo(s)": [2.56, 2.69], "C11–Mo(s)": [2.28], "C13–Mo(s)": [2.55, 2.68], "C15–Mo(s)": [2.32]}, "own_bonds_Å": {"Mo1–C6": 2.44, "C2–C6": 1.47, "Mo1–C7": 2.31, "C6–C7": 1.48, "Mo1–C9": 2.35, "C7–C9": 1.46, "Mo1–C11": 2.26, "C9–C11": 1.47, "Mo1–C13": 2.37, "C11–C13": 1.47, "Mo1–C15": 2.31, "C6–C15": 1.48, "C13–C15": 1.46, "Mo1–C21": 2.28, "C17–C21": 1.5, "Mo1–C22": 2.26, "C21–C22": 1.43, "Mo1–C24": 2.25, "C22–C24": 1.43, "Mo1–C26": 2.26, "C24–C26": 1.42, "Mo1–C28": 2.25, "C26–C28": 1.42, "Mo1–C30": 2.25, "C21–C30": 1.43, "C28–C30": 1.43}, "bader_charge_e": -0.77, "bader_charges_e": {"Mo1": 1.12, "C2": -0.13, "C6": -0.17, "C7": -0.29, "C9": -0.24, "C11": -0.31, "C13": -0.23, "C15": -0.29, "C17": 0.04, "C21": -0.1, "C22": -0.13, "C24": -0.13, "C26": -0.12, "C28": -0.12, "C30": -0.14}, "work_function_eV": {"clean": 4.84, "with_it": 3.84}, "d_band_centre_of_the_bonded_atoms_when_clean_eV": -0.2, "largest_move_of_a_slab_atom_Å": 0.1, "wavenumbers_cm-1": "943i 22 41 41 74 81 103 115 151 164 173 199 238 251 258 278 309 331 338 362 387 393 418 438 442 448 498 513 531 537 589 602 632 659 663 729 762 780 806 816 820 833 834 835 872 876 919 936 955 968 985 1009 1038 1045 1054 1081 1089 1109 1118 1149 1184 1228 1268 1272 1288 1321 1326 1358 1363 1370 1378 1398 1417 1431 1433 1449 1464 1664 2929 2979 2986 2998 3000 3016 3043 3049 3057 3060 3071 3073 3082 3089 3096", "structure_Å": "Mo1 0.00 0.00 4.12; C2 2.45 -1.73 2.47; H3 2.22 -2.67 2.99; H4 3.26 -1.19 2.97; H5 3.31 -2.37 1.48; C6 1.26 -0.90 2.24; C7 1.37 0.57 2.36; H8 2.32 1.02 2.67; C9 0.18 1.41 2.25; H10 0.27 2.47 2.51; C11 -1.15 0.81 2.36; H12 -2.02 1.42 2.61; C13 -1.28 -0.65 2.24; H14 -2.24 -1.10 2.50; C15 -0.08 -1.49 2.37; H16 -0.19 -2.53 2.67; C17 2.87 -0.34 5.99; H18 3.41 0.44 5.43; H19 3.17 -1.32 5.58; H20 3.23 -0.30 7.03; C21 1.39 -0.15 5.93; C22 0.50 -1.26 5.93; H23 0.92 -2.27 5.92; C24 -0.92 -1.09 5.87; H25 -1.58 -1.95 5.84; C26 -1.46 0.23 5.83; H27 -2.54 0.37 5.76; C28 -0.59 1.36 5.82; H29 -1.00 2.36 5.73; C30 0.83 1.17 5.85; H31 1.49 2.04 5.81; Mo(s) 2.35 -1.67 0.08; Mo(s) 1.43 0.93 0.07; Mo(s) -1.34 0.94 0.09; Mo(s) -0.40 -1.67 0.07"}}, "notes": ["Mo(PhMe)2* is taken as it lands from the gas, with no full bond from its Mo to the slab. A form with one may be much lower, and may be the one in which it lands on another face.", "Whatever has over nine atoms other than H is in a wider cell than the rest. Each energy is taken against its own cell's clean slab."], "doubts": ["Some of these results are doubtful; see the notes after them."], "notes_on_the_results": {"doubts": ["Mo(cyclo[C(CH2)CHCHCHCHCH])(PhMe)* has a ring that lies on the slab, and holds its Mo by only one carbon, so it's well on the way to splitting."]}, "run_times": ["a search for a fragment's poses with the learned potential PET-MAD (131 atoms): 1,387 s on 16 vCPUs (AMD EPYC).", "a search for a step's saddles with the learned potential PET-MAD (131 atoms): 1,901 s on 16 vCPUs (AMD EPYC).", "rev-vdW-DF2 search for a saddle and its ends in our DFT code, with the learned potential PET-MAD choosing the steps, 2 runs (131 atoms): 2,935 to 5,085 s each on 16 vCPUs (AMD EPYC).", "rev-vdW-DF2 relaxation of a slab in our DFT code (100 atoms): 112 s on 16 vCPUs (AMD EPYC).", "rev-vdW-DF2 single point on a slab in our DFT code, with a search for lower electronic states, 2 runs (100 atoms): 46 to 698 s each on 16 vCPUs (AMD EPYC).", "r²SCAN+rVV10 single point on a slab in our DFT code, with a search for lower electronic states, 2 runs (100 to 131 atoms): 316 to 342 s each on 16 vCPUs (AMD EPYC).", "optB88-vdW single point on a slab in our DFT code, with a search for lower electronic states, 2 runs (100 to 131 atoms): 82 to 115 s each on 16 vCPUs (AMD EPYC).", "RPBE single point on a slab in our DFT code, with a search for lower electronic states, 2 runs (100 to 131 atoms): 78 to 119 s each on 16 vCPUs (AMD EPYC).", "searches for saddles and their ends with a learned potential, and not DFT (131 atoms): 25 s on one shared H100.", "a run of our DFT code that needed more memory (131 atoms): 503 s on 16 vCPUs (AMD EPYC).", "rev-vdW-DF2 single point on a slab in our DFT code, with a search for lower electronic states (131 atoms): 375 s on 32 vCPUs (AMD EPYC).", "rev-vdW-DF2 force constants of an adsorbate by finite differences in our DFT code, 6 runs (131 atoms): 1,112 to 2,486 s each on 16 vCPUs (AMD EPYC)."]}